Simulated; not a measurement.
{"formula": "Sr2CaPt4Ge3", "space_group": "P-4m2", "property": "orbital make-up of the electronic states", "method": {"name": "r²SCAN, with Löwdin's projections of the states", "program": "our DFT code", "known_error": "In our tests on 61 crystals, our DFT code and VASP agreed within 0.05 eV on a centre and 1 point on a share nine times in ten, but another choice of orbitals often changes a share by 10 to 60% of itself, and typically moves a centre by 0.1 eV, or by 0.3 for an early metal's d and 0.7 for a metal's p."}, "notes": ["Our DFT code projects the states on free atoms' orbitals, made orthogonal by Löwdin's method, and our own script averages over energy, so counts and shares are approximate.", "A shell's centre is the mean energy of the middle 80% of its filled states, over all its element's atoms, and its marks are the means around their 10% and 90% points. Its count includes its share of the bonds, so a formally empty shell has one too.", "Energies are from the Fermi level, and states are counted down to −12 eV, or −17 for Ge 4s and Ge 4p. A shell may have gaps between its marks, so its centre is a mean and needn't be a level. Weight in a distant band can pull a mark far out, and the centre too.", "Densities of states are of both spins, and are converged to about 5%, except beside narrow peaks and in dips. Those at the Fermi level are averaged over about 0.1 eV, so beside a steep edge they take in its tail.", "The rest of the states lies in shells that aren't named, such as most elements' outer s, or in no orbital, as between the atoms. Most metals' empty p shells aren't projected on, so their neighbours' counts and shares take in part of that weight.", "The empty d shells of Sr and Ca are projected on for the shares, and not for the counts.", "The d shells of Sr and Ca are wide enough to take in part of the neighbours' states, so their weight at the Fermi level can be too high.", "These states are calculated without spin–orbit coupling, which would split Pt 5d."], "structure": {"cell": {"a": 4.389, "c": 10.869}, "sites": [["Sr", "2g", 0, 0.5, 0.2648], ["Ca", "1a", 0, 0, 0], ["Pt", "1c", 0.5, 0.5, 0.5], ["Pt", "1d", 0, 0, 0.5], ["Pt", "2g", 0, 0.5, 0.844], ["Ge", "1b", 0.5, 0.5, 0], ["Ge", "2g", 0, 0.5, 0.6181]], "relaxed_in": "r²SCAN", "starting_structure": "a calculated one from the Alexandria database"}, "values": {"filled_shells": {"Pt 5d": {"electrons_per_atom": 9.2, "centre_eV": -3.46, "lower_mark_eV": -5.1, "upper_mark_eV": -2.0}, "Ge 4s": {"electrons_per_atom": 1.6, "centre_eV": -8.97, "lower_mark_eV": -10.5, "upper_mark_eV": -2.8}, "Ge 4p": {"electrons_per_atom": 3.2, "centre_eV": -3.38, "lower_mark_eV": -5.8, "upper_mark_eV": -0.4}}, "states_at_the_fermi_level_per_eV_per_atom": 0.53, "mean_states_per_eV_per_atom_in_ranges_from_the_fermi_level": {"−1.5 to 0 eV": 0.43, "−0.3 to 0 eV": 0.55, "0 to 0.3 eV": 0.42, "0 to 1.5 eV": 0.42}, "shares_at_the_fermi_level_percent": {"Ge 4p": 36, "Pt 5d": 27, "Sr 4d": 17, "Ca 3d": 6, "Ge 4s": 2, "the rest": 12}, "states_at_the_fermi_level_per_eV_per_atom_of_its_element": {"Sr 4d": 0.44, "Ca 3d": 0.34, "Pt 5d": 0.36, "Ge 4s": 0.044, "Ge 4p": 0.63}}, "ground_state": {"method": "r²SCAN", "program": "our DFT code", "energy_above_hull_meV_per_atom": 102, "magnetic_order": "none"}, "notes_on_the_results": {"notes": ["Within 1.5 eV of the Fermi level the density of states, per eV and atom and averaged over about 0.1 eV, is highest (0.60) at −0.50 eV. Within 1.5 eV of the Fermi level it is lowest (0.25) at the lower end of that range."]}, "run_times": {"this_property": ["Our DFT code, r²SCAN single point with density of states, 2 runs (10 atoms, 256 k-points, 1,350-point k-mesh for the density of states): 35 to 46 s each on 16 vCPUs.", "Of these, the runs added for the analysis of the shells (methods run: r²SCAN) used 9.3 vCPU-minutes.", "Of these, the runs added for the analysis of the Fermi level (methods run: r²SCAN) used 12 vCPU-minutes.", "A calculation may also rest on runs that weren't added for it."]}}